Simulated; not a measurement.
{"formula": "V2RhPt", "space_group": "P4/mmm", "property": "magnetic ground state among collinear orders", "method": {"name": "r²SCAN", "program": "dft", "known_error": "On metals of V to Ni other than oxides and halides in our tests, it told rightly whether a magnet has a net moment or is an antiferromagnet in 82 of 96, made strong magnets' net moments 14% too large on average, and gave moments to 13 of 22 that have no magnetic order. Its competing phases and elements may have used any of our builds. Put on one zero, their energies agreed within 0.13 meV per atom in nine of ten, but about one magnetic run in fifty ended in another state."}, "notes": ["The moments are spins alone, and a site's is that within a sphere whose radius is about 0.4 of its atom's shortest bond.", "The values with spin–orbit coupling rest on a further run, with no atom moved and the spins started along c. All the others leave it out.", "Plain r²SCAN's moments in the antiferromagnetic metals that we tested were about right where the measured ones are large, but 1 to 2 μB too high where those are about 2 μB or less. Plain r²SCAN also gives moments, small or large, to many metals that have no magnetic order."], "caution": "Some of these results are doubtful; see the notes after them.", "values": {"magnetic_order": "antiferromagnetic", "kind_of_order_is_decided_in_this_method": true, "net_moment_μB_per_formula_unit": 0.0, "site_moments_μB": {"V": [0.79, -0.79]}, "with_spin_orbit": {"sizes_of_spin_moments_μB": {"V": 0.78}}, "without_it_on_the_same_k_points": {"sizes_of_spin_moments_μB": {"V": 0.79}}, "list_of_orders": [{"order": "the ground state's order (spins opposed in all of the V–V pairs at 2.70 Å and none at 3.77 Å)", "energy_meV_per_magnetic_atom": -10.3}, {"order": "spins opposed in all of the V–V pairs at 2.70 Å and all at 3.77 Å (0.5 μB on V)", "energy_meV_per_magnetic_atom": -4.7}, {"order": "no moments", "energy_meV_per_magnetic_atom": 0}]}, "structure": {"cell": {"a": 3.837, "c": 3.756}, "sites": [["V", "2e", 0, 0.5, 0.5], ["Rh", "1a", 0, 0, 0], ["Pt", "1c", 0.5, 0.5, 0]], "relaxed_in": "r²SCAN", "starting_structure": "a calculated one from the Alexandria database"}, "ground_state": {"method": "r²SCAN", "program": "dft", "energy_above_hull_meV_per_atom": 16}, "notes_on_the_results": {"notes": ["By their coarse meshes of k-points, the list's energies can be several meV off.", "Spins are opposed in all of the V–V pairs at 2.71 Å and in none at 3.76 Å. The spins form alternating (100) layers, 1.9 Å apart.", "This is the lowest state found from eight collinear starts. The list's distances and energies, per V, are from rougher runs with fewer k-points, on the structure relaxed from parallel spins. With the two compared states relaxed and with the full k-points, this state lies 12.3 meV per V below the state without moments."]}}